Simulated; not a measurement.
{"formula": "Cs3Ac2US6", "space_group": "C2/m", "property": "magnetic ground state among collinear orders", "method": {"name": "r²SCAN+rVV10", "program": "dft", "known_error": "On compounds of Ce, Yb and the actinides in our tests, it told rightly whether a magnet has a net moment or is an antiferromagnet in 29 of 41, and gave moments to 30 of 43 that have no magnetic order."}, "notes": ["The moments are spins alone, and a site's is that within a sphere whose radius is about 0.4 of its atom's shortest bond.", "The values with spin–orbit coupling rest on a further run, with no atom moved and the spins started along c. All the others leave it out. A small change in an actinide's spin doesn't show that the coupling matters little.", "A partly filled 5f shell has several states in r²SCAN, and a calculation can end in one that is up to 0.1 eV per atom above the lowest, with another gap and another ranking of the magnetic orders.", "The moments on uranium are the spins alone, without the orbital moment, which opposes the spin and is usually as large or larger. The real moments on uranium, and their order, may be quite different, or they may vanish.", "r²SCAN puts the filled 5f levels of uranium too high and the empty ones too low, so the real gap may be much wider than r²SCAN's.", "The ground state's two gaps alone don't show whether spin–orbit coupling has inverted the bands.", "With spin–orbit coupling a gap in r²SCAN+rVV10 is usually too narrow, unless the bands are inverted, so it needn't be nearer the real one than the gap without."], "caution": "Some of these results are doubtful; see the notes after them.", "structure": {"cell": {"a": 7.564, "b": 13.117, "c": 8.437, "beta": 107.46}, "sites": [["Cs", "2a", 0, 0, 0], ["Cs", "4g", 0, 0.3313, 0], ["Ac", "4h", 0, 0.1664, 0.5], ["U", "2d", 0, 0.5, 0.5], ["S", "4i", 0.2445, 0, 0.6925], ["S", "8j", 0.2236, 0.34, 0.6913]], "relaxed_in": "r²SCAN+rVV10", "starting_structure": "a calculated one from the Alexandria database"}, "values": {"magnetic_order": "antiferromagnetic", "kind_of_order_is_decided_in_this_method": true, "net_moment_μB_per_formula_unit": 0.0, "site_moments_μB": {"U": [2.62, -2.62]}, "with_spin_orbit": {"sizes_of_spin_moments_μB": {"U": 2.48}}, "without_it_on_the_same_k_points": {"sizes_of_spin_moments_μB": {"U": 2.62}}, "list_of_orders": [{"order": "spins opposed in half of the U–U pairs at 7.56 Å and all at 8.44 Å", "energy_meV_per_magnetic_atom": -3.9}, {"order": "the ground state's order (spins opposed in all of the U–U pairs at 7.56 Å and none at 8.44 Å)", "energy_meV_per_magnetic_atom": -3.8}, {"order": "spins opposed in half of the U–U pairs at 7.56 Å and none at 8.44 Å", "energy_meV_per_magnetic_atom": -3.4}, {"order": "spins opposed in all of the U–U pairs at 7.56 Å and all at 8.44 Å", "energy_meV_per_magnetic_atom": -3.2}, {"order": "parallel spins", "energy_meV_per_magnetic_atom": 0}]}, "ground_state": {"method": "r²SCAN+rVV10", "program": "dft", "energy_above_hull_meV_per_atom": 10}, "notes_on_the_results": {"notes": ["By their coarse meshes of k-points, the list's energies can be several meV off.", "Spins are opposed in 2/3 of the U–U pairs at 7.57 Å and in none at 8.44 Å. The spins form alternating (010) layers, 6.6 Å apart. With its spins parallel, the net moment is 3.00 μB per formula unit, which counts the spin outside the spheres too.", "This is the lowest state found from seven collinear starts. The list's distances and energies, per U, are from rougher runs with fewer k-points, on the structure relaxed from parallel spins. With the two compared states relaxed and with the full k-points, this state lies 5.1 meV per U below parallel spins. The order that is lowest in the list ends 0.3 meV per U above this one. The list leaves out further states, from +0.4 up."]}}